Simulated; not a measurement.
{"formula": "CoNb2O6", "space_group": "C2/m", "property": "band gap", "method": {"name": "HSE06, without phonons or spin–orbit coupling", "program": "dft", "known_error": "In our tests on 44 magnetic insulators of 3d metals, HSE06 missed the measured gap, mostly an edge of absorption, by 0.7 eV on average, and was usually too wide."}, "notes": ["Whether the gap is direct is judged in the zone of the magnetic cell, which is twice as large as the crystal's primitive cell and folds its bands.", "Excitations within a partly filled d shell can absorb light far below this gap.", "The remaining notes are on the crystal's structure and ground state.", "r²SCAN+U can choose the wrong magnetic order, or give one to a crystal that really has none."], "values": {"band_gap_eV": 2.76, "gap_type": "indirect, but nearly direct", "least_direct_gap_eV": 2.78, "sizes_of_the_largest_moments_within_atomic_spheres_μB": {"Co": 2.6}}, "structure": {"cell": {"a": 9.055, "b": 6.736, "c": 7.344, "beta": 112.31}, "sites": [["Co", "4i", 0.3334, 0, 0.3306], ["Nb", "2a", 0, 0, 0], ["Nb", "2c", 0, 0, 0.5], ["Nb", "4i", 0.3342, 0, 0.8138], ["O", "4g", 0, 0.3057, 0], ["O", "4i", 0.0892, 0, 0.2912], ["O", "4i", 0.2209, 0, 0.02], ["O", "4i", 0.4333, 0, 0.638], ["O", "8j", 0.1676, 0.1896, 0.6605]], "relaxed_in": "r²SCAN+U (U = 2.3 eV on Co)", "starting_structure": "a calculated one from the Materials Project"}, "ground_state": {"method": "r²SCAN+U", "program": "dft", "energy_above_hull_meV_per_atom": 51, "band_gap_eV": 2.01, "magnetic_order": "antiferromagnetic"}, "notes_on_the_results": {"notes": ["The remaining notes are on the crystal's structure and ground state.", "The crystal lies 51 meV per atom above another structure of this formula, a measured one (COD 8103680) in space group Pbcn."]}, "run_times": {"this_property": ["HSE06 single point with band energies (36 atoms, 20 k-points, bands at 10 k-points, spin-polarised): 4.8 min on 16 vCPUs (Intel Xeon)."]}}